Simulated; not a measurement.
{"formula": "Ca3La2Y2", "space_group": "Cmmm", "property": "magnetic moments under pressure", "method": {"name": "r²SCAN, from cells of slightly less and more volume with the shape and atoms relaxed, at 0 K", "program": "dft", "known_error": "In our tests of r²SCAN on three strongly magnetic metals, the net moment's fall with pressure was within 12% of the measured one in two of them, but three times too small in YFe₂, and in 29 crystals whose d ln m/d ln V was 1 or more, another meta-GGA found no magnetic order in half, and typically differed by a factor of two in the rest."}, "caution": "The crystal's structure or ground state is in some doubt; see the notes after the results.", "structure": {"cell": {"a": 5.776, "b": 25.386, "c": 3.702}, "sites": [["Ca", "2a", 0, 0, 0], ["Ca", "4j", 0, 0.4223, 0.5], ["La", "4j", 0, 0.2809, 0.5], ["Y", "4i", 0, 0.1522, 0]], "relaxed_in": "r²SCAN", "starting_structure": "a calculated one from the Alexandria database"}, "values": {"log_moment_slope_with_log_volume": 1.62, "hydrostatic_bulk_modulus_GPa": 24.1}, "ground_state": {"method": "r²SCAN", "program": "dft", "energy_above_hull_meV_per_atom": 63, "magnetic_order": "ferrimagnetic", "kind_of_order_is_decided_in_this_method": false}, "notes_on_the_results": {"notes": ["With 2% less and more volume (steps of 0.02 in ln V), and the shape and atoms relaxed, in the same magnetic order, the pressure changes by +0.50 and −0.46 GPa, which is a bulk modulus of 24.1 GPa. Each 1% of volume changes a by 0.26%, b by 0.34% and c by 0.40%.", "The integral of the spin density's size, which is 0.35 μB per atom, changes by −3.11% when squeezed and by +3.37% when stretched, so d ln m/d ln V is 1.62. The net moment changes by −0.032 and +0.062 μB per formula unit.", "The remaining notes are on the crystal's structure and ground state.", "The magnetic order is undecided, since a rougher run with opposed spins, which are slight within the atomic spheres, ended near or below parallel spins and wasn't followed up. DFT often gives a metal weak moments that the real one lacks, so this one's may not be real.", "In its magnetic order, a distortion shifts atoms by up to 0.03 Å, which is averaged out in the structure that is given."]}, "run_times": {"this_property": ["r²SCAN relaxation in a fixed cell, 9 runs (28 atoms, 108 k-points, spin-polarised): from 14 min to 54 min (both of those: 3 steps) on 16 vCPUs, summing to 4.1 h."]}}